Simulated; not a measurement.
{"formula": "SrAg2NiF6", "space_group": "P2_1/c", "property": "relaxed structure and formation energy", "method": {"name": "r²SCAN+U (U = 2.4 eV on Ni)", "program": "dft", "known_error": "On oxides and halides with a U in our tests, it missed measured formation enthalpies by 0.03 eV per atom and volumes by 1% on average. Its competing phases and elements may have used any of our builds. Put on one zero, their energies agreed within 0.13 meV per atom in nine of ten, but about one magnetic run in fifty ended in another state."}, "notes": ["A learned potential took the relaxation's first steps, and DFT finished it. No distortion of lower symmetry was looked for, except any that an order of spins or orbitals brings, so the crystal may be unstable against one.", "The hull is built from a list of measured and predicted phases of these elements, in the same method. Most of those were relaxed by a learned potential and then loosely by DFT, which in a few left the potential's cell as it was.", "The energies of the metals with a U, and of O₂, F₂ and Cl₂, each have a shift that is fitted to measured formation enthalpies.", "In our tests on fluorides of Cr and Co, the method favoured the metal's higher valence by about 0.2 eV per metal atom, which bears on the energy above the hull.", "A label such as F1 counts that element's sites, in the structure's order.", "The formation energy is relative to fcc Ag, fcc Sr (ferromagnetic in r²SCAN, unlike the real metal; the moments lower that metal by about 8 meV per Sr atom), Ni's fitted energy and F₂'s fitted energy.", "Our list of phases has no other structure of this formula, so none was compared.", "In our tests on five chlorides and bromides, the gap in r²SCAN with a U was up to 1.5 eV too narrow. We have tested no fluoride, whose gap may be several eV too narrow.", "r²SCAN+U can choose the wrong magnetic order, or give one to a crystal that really has none."], "caution": "Some of these results are doubtful; see the notes after them.", "structure": {"cell": {"a": 5.79, "b": 5.989, "c": 10.022, "beta": 123.95}, "sites": [["Ag", "4e", 0.2725, 0.059, 0.7518], ["Sr", "2a", 0, 0, 0], ["Ni", "2d", 0.5, 0, 0.5], ["F", "4e", 0.1535, 0.0567, 0.277], ["F", "4e", 0.2845, 0.6786, 0.0626], ["F", "4e", 0.4025, 0.2217, 0.072]], "relaxed_in": "r²SCAN+U (U = 2.4 eV on Ni)", "before_relaxation": {"source": "a calculated one from the Alexandria database", "space_group": "P2_1/c", "cell": {"a": 5.875, "b": 6.064, "c": 10.207, "beta": 123.92}, "sites": [["Ag", "4e", 0.2695, 0.057, 0.7507], ["Sr", "2a", 0, 0, 0], ["Ni", "2d", 0.5, 0, 0.5], ["F", "4e", 0.1537, 0.0569, 0.2761], ["F", "4e", 0.2853, 0.6813, 0.0613], ["F", "4e", 0.3988, 0.2237, 0.0714]]}}, "values": {"formation_energy_eV_per_atom": -2.381, "energy_above_hull_meV_per_atom": 62, "band_gap_eV": 2.52, "gap_is_direct": false, "least_direct_gap_eV": 2.6, "density_g_per_cm3": 5.48, "volume_Å3_per_atom": 14.42, "magnetic_order": "ferromagnetic", "kind_of_order_is_decided_in_this_method": false, "net_moment_μB_per_formula_unit": 2.0, "dimensions_of_bonding": 3, "is_polar": false, "nearest_neighbours_Å": {"Ni–F": 1.99, "Sr–F": 2.38, "Ag–F": 2.4}, "neighbours": {"Ag": "6 F at 2.40 to 2.68 Å [distorted AgF₆ trigonal prism; 2 more F at 3.02 to 3.08 Å]", "Sr": "6 F (2 at 2.38 and 4 at 2.42 Å) [SrF₆ octahedron, angles 85 to 95°]", "Ni": "6 F (2 at 1.99, 2 at 2.02 and 2 at 2.03 Å) [NiF₆ octahedron]", "F1": "1 Ni at 2.03 Å, 2 Ag at 2.42 and 2.46 Å and 1 Sr at 2.42 Å", "F2": "1 Ni at 1.99 Å, 1 Sr at 2.38 Å and 2 Ag at 2.40 and 2.68 Å", "F3": "1 Ni at 2.02 Å, 2 Ag at 2.40 and 2.66 Å and 1 Sr at 2.42 Å"}, "shortest_distances_of_other_pairs_Å": {"Ag–Ni": 3.35, "Ag–Sr": 3.37}, "lowest_mixture_of_other_formulas": [{"formula": "AgNiF3", "space_group": "I4/mcm", "share_of_atoms": 0.5, "formation_energy_eV_per_atom": -1.866, "structure_is_from": "our own calculations"}, {"formula": "SrF2", "space_group": "Fm-3m", "share_of_atoms": 0.3, "formation_energy_eV_per_atom": -4.254, "structure_is_from": "the Materials Project"}, {"formula": "AgF", "space_group": "P6_3/mmc", "share_of_atoms": 0.2, "formation_energy_eV_per_atom": -1.169, "structure_is_from": "our own calculations"}], "energy_above_that_mixture_meV_per_atom": 62}, "notes_on_the_results": {"notes": ["The lowest orders that were compared lie within 1 meV per magnetic atom of each other, so in this method the crystal would order only below about 10 K, if at all, unless other pairs of spins couple more strongly.", "Through its 6 F, Ag shares edges with 2 Ag, 2 Sr and 2 Ni, and corners with 2 Ag (Ag–F–Ag 126°), 2 Sr and 2 Ni. Through its 6 F, Sr shares edges with 4 Ag, and corners with 4 Ag and 6 Ni. Through its 6 F, Ni shares edges with 4 Ag, and corners with 4 Ag and 6 Sr.", "The AgF in the mixture lies 20 meV per atom below a measured form, which is in space group Fm-3m (COD 9008598).", "The magnetic order is undecided, since the lowest states are too close to rank with confidence.", "Occupations of the d shells' natural orbitals, out of 1 for each spin, with U = 2.4 eV on Ni: Ni, majority 1.00 × 5 and minority 1.00 × 3, 0.10 × 2.", "The band gap is indirect, from the zone-boundary point k = (0.5, 0, 0) to Γ. Both edges of the gap belong to the majority spin. The least direct gap within one spin lies at Γ. Here k is in the reciprocal axes of the conventional cell."]}, "run_times": {"relaxation_and_ground_state": ["The learned potential PET-OMat, first guess at the structure, which DFT may not use (20 atoms): 10 s on 4 vCPUs (AMD EPYC).", "r²SCAN+U single point, 5 runs (20 atoms): from 16 s (36 k-points, light settings) to 31 s (36 k-points, spin-polarised) on 4 vCPUs (AMD EPYC), summing to 2.0 min.", "r²SCAN+U single point, 9 runs (spin-polarised): from 11 s (20 atoms, 36 k-points, light settings) to 40 s (20 atoms, 140 k-points) on 16 vCPUs (AMD EPYC), summing to 3.3 min.", "r²SCAN+U relaxation (20 atoms, 36 k-points, spin-polarised, 5 steps): 20 s on 16 vCPUs (AMD EPYC).", "r²SCAN+U single point with band energies, 2 runs (20 atoms, 140 k-points, spin-polarised): 28 s (bands at 20 k-points) and 47 s (bands at 97 k-points) on 16 vCPUs (AMD EPYC).", "Together these used 86 vCPU-minutes."]}}